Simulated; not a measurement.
{"title": "PH₂C(CH₃)₃(g) → PHC(CH₃)₃* + H*, at an adatom and the nearest rest atom (bare Si and bare Si) on Si(111)-2×2 with adatoms", "sort": "dissociative adsorption", "process": "epitaxy on Si from the vapour, or its doping, pretreatment or contamination", "equation": "PH₂C(CH₃)₃(g) → PHC(CH₃)₃* + H*", "surface": "Si(111)-2×2 with adatoms: one adatom over a second-layer atom (the T4 site) and one rest atom in each 2×2 unit, as a model of the clean face's larger reconstruction. It is clean. The site is an adatom and the nearest rest atom (Si and Si), which are bare. In the equation, * marks a group on the surface.", "molecules": ["tert-butylphosphine"], "series": [{"series": "dissociative adsorption, as the reaction changes (crystal: Si; face: (111)-2×2 with adatoms; cover of the other sites: none; at an adatom and the nearest rest atom (bare Si and bare Si))", "what_changes": "the reaction", "here": "PH₂C(CH₃)₃(g) → PHC(CH₃)₃* + H*"}, {"series": "dissociative adsorption, as the face changes (reaction: PH₂C(CH₃)₃(g) → PHC(CH₃)₃* + H*; crystal: Si; cover of the other sites: none)", "what_changes": "the face", "here": "(111)-2×2 with adatoms, at an adatom and the nearest rest atom (bare Si and bare Si)"}, {"series": "dissociative adsorption, as the crystal changes (reaction: PH₂C(CH₃)₃(g) → PHC(CH₃)₃* + H*; face: (111)-2×2 with adatoms; cover of the other sites: none; site: an adatom and the nearest rest atom)", "what_changes": "the crystal", "here": "Si, at an adatom and the nearest rest atom (bare Si and bare Si)"}], "method": {"slab": "The slab has 8 atomic layers, and was built at the bulk's r²SCAN+rVV10 lattice constants. Its lowest two layers are held, as is the underside's ending of H. The top's reconstruction and cover were chosen, and weren't tested against others. For this record DFT relaxed all but the 36 held atoms of the slab's 111 (Si₉₉H₁₂), in a periodic cell of 13.31 by 13.31 Å at 60° (1.54 nm²) that is 30 Å high.", "dft": "Plane-wave PAW DFT in our DFT code, with a cutoff of 510 eV (around which the plane waves fade out), a 2×2 mesh of k-points shifted from Γ by 0.5 and 0.5 of a step, Gaussian smearing of 0.02 eV and a dipole correction. Each gas is one molecule in a box, at the same cutoff. Structures were converged on r²SCAN+rVV10's own forces, to 0.03 eV/Å unless a doubt says otherwise, by our optimiser, in which a learned potential only chooses the next point. Each energy is then a single point with a search for lower electronic states, magnetic ones included. The values in HSE06-D3(BJ), rev-vdW-DF2 and RPBE are such single points on r²SCAN+rVV10's structures, and not those methods' own minima or saddles. RPBE has no dispersion term, so can put a state that dispersion binds, as it does a large adsorbed molecule, far too high.", "search": "Paths were searched with the potential PET-MAD (PET-MAD-S 1.6, learned from r²SCAN without spin), with D3(BJ) added. From 4 choices of reacting atoms it relaxed 103 poses with the bonds half made, tried to climb from 16 of them to saddles, and drove the bonds from 10 other starts, and found 25 paths, repeats included. The choices were of these sorts: PHC(CH₃)₃ goes to the Si adatom and H to the Si rest atom; PHC(CH₃)₃ goes to the Si rest atom and H to the Si adatom. 3 of the lowest paths were then tried in DFT. The record gives one that runs downhill from the gas if there is one, and otherwise the lowest, preferring those without side reactions. Each saddle has a negative curvature in DFT, and was followed down on both sides. A lower path, or another reaction altogether, may exist. Any barrier between the gas and the path's start wasn't searched for in DFT.", "zero_point_terms": "They are harmonic, from the vibrations of 15 atoms at and around the reacting bonds, with all the others held. Each is for r²SCAN+rVV10's own states, and needn't suit a method whose value is between others. None is given for a value whose free molecule isn't wholly among those atoms.", "warnings": "The optimiser's points go through the program's interface for dynamics, which can warn of a trajectory's energy whenever the search jumps to an unrelated structure. A real change of electronic state at a given structure shows against its single point, and is then listed as a doubt."}, "known_errors": ["This sort of step missed our check against measurements. Against 3 measured activation energies of hydrides' and HCl's sticking on Si(001) and Ge(001), with zero-point terms added and the lowest of our mechanisms for each, r²SCAN+rVV10 was off by 0.33 eV on average (98% of their mean size), and too low in each. On the same structures the error was 0.26 eV (77%) in HSE06-D3(BJ), 0.21 eV (62%) in rev-vdW-DF2, 0.19 eV (57%) in RPBE. An apparent activation energy of sticking is only a rough measure of the saddle's energy from the gas.", "In 94 random steps of this kind, a second search with two to four times the tries found a path more than 0.1 eV lower, or one with no barrier, in 6, where barriers averaged 1.0 eV. Six slower ones hadn't ended, and neither search can find a mechanism that wasn't among its routes.", "On our structures, mostly of non-metals, VASP's single points repeated 133 of r²SCAN+rVV10's barriers to 0.008 eV on average (1% of their mean size), and 159 reaction energies to 0.012 eV (1%). A finer k-mesh moved such values by under 0.01 eV on average (under 1%), and by 0.17 eV at most.", "Energies are electronic ones, extrapolated to no smearing, with no zero-point, thermal or entropy terms and no spin–orbit coupling. They hold for this slab and coverage, and the slab's size wasn't varied for this case."], "doubts": ["Some of these results are doubtful; see the notes after them."], "reacting_bonds": {"site_and_mechanism": "PHC(CH₃)₃ goes to the Si rest atom and H to the Si adatom", "bonds_to_form": ["P112–Si3", "H126–Si110"], "bonds_to_break": ["P112–H126"], "bonds_free_to_break_or_stay": ["Si110–Si4"]}, "outcome": "One saddle was found on the path.", "values": [{"quantity": "barrier", "definition": "The energy of the saddle less that of the path's start.", "eV": {"r²SCAN+rVV10": 0.3, "HSE06-D3(BJ)": 0.41, "rev-vdW-DF2": 0.17, "RPBE": 0.22}, "agreement": "The slab's 3 methods with dispersion span 0.24 eV, or 80% of r²SCAN+rVV10's value.", "zero_point_term_to_add_eV": {"r²SCAN+rVV10": -0.11}}, {"quantity": "saddle's energy from the gas", "definition": "The energy of the saddle less that of the reactants apart. It's negative where the saddle lies below the gas's level.", "eV": {"r²SCAN+rVV10": -0.89, "HSE06-D3(BJ)": -1.09, "rev-vdW-DF2": -0.79, "RPBE": 0.07}, "agreement": "The slab's 3 methods with dispersion agree on the sign, and span 0.30 eV, or 34% of r²SCAN+rVV10's value. RPBE, without dispersion, has the opposite sign to r²SCAN+rVV10."}, {"quantity": "reverse barrier", "definition": "The energy of the saddle less that of the path's end.", "eV": {"r²SCAN+rVV10": 1.2, "HSE06-D3(BJ)": 1.26, "rev-vdW-DF2": 1.11, "RPBE": 1.16}, "agreement": "The slab's 3 methods with dispersion span 0.15 eV, or 12% of r²SCAN+rVV10's value.", "zero_point_term_to_add_eV": {"r²SCAN+rVV10": -0.08}}, {"quantity": "adsorption energy", "definition": "The energy of the path's start less that of the reactants apart. It's negative where the gas binds. In that state Si3–P112 formed already, though none of the step's bonds has parted. Only places near the reacting sites were searched.", "eV": {"r²SCAN+rVV10": -1.19, "HSE06-D3(BJ)": -1.5, "rev-vdW-DF2": -0.95, "RPBE": -0.15}, "agreement": "The slab's 3 methods with dispersion agree on the sign, and span 0.55 eV, or 46% of r²SCAN+rVV10's value. RPBE, without dispersion, has the same sign as r²SCAN+rVV10."}, {"quantity": "reaction energy", "definition": "The energy of the path's end less that of the reactants apart. It's negative where the step releases energy. The product is the minimum in which this path ends, and may not be the lowest.", "eV": {"r²SCAN+rVV10": -2.09, "HSE06-D3(BJ)": -2.35, "rev-vdW-DF2": -1.89, "RPBE": -1.09}, "agreement": "The slab's 3 methods with dispersion agree on the sign, and span 0.46 eV, or 22% of r²SCAN+rVV10's value. RPBE, without dispersion, has the same sign as r²SCAN+rVV10."}, {"quantity": "reaction energy to the lowest product found", "definition": "The same equation's energy, to the lowest product of a separate search over sites and conformers, which a learned potential proposed and DFT relaxed. No path to that product was calculated. This case's series take this value. Its route or site, before it relaxed: PHC(CH₃)₃ goes to the Si adatom and H to the Si rest atom. In it Si3 is bonded to H126, Si15, Si17 and Si14; Si4 is bonded to Si16, Si18, Si13 and Si110; Si110 is bonded to P112, Si6, Si2, Si4 and Si16; P112 is bonded to H127, C113 and Si110; H126 is bonded to Si3.", "eV": {"r²SCAN+rVV10": -2.17, "HSE06-D3(BJ)": -2.36, "rev-vdW-DF2": -1.95, "RPBE": -1.43}, "agreement": "The slab's 3 methods with dispersion agree on the sign, and span 0.41 eV, or 19% of r²SCAN+rVV10's value. RPBE, without dispersion, has the same sign as r²SCAN+rVV10."}], "rate_constants": {"about": "log₁₀ of rates in s⁻¹ over one saddle at one site, by harmonic transition-state theory. Each takes its method's energies, and r²SCAN+rVV10's quantum vibrations of the atoms that the zero-point terms cover, with those under 50 cm⁻¹ raised to that. The spread is that of the methods with dispersion. It isn't the whole error, since tunnelling, other paths, anharmonic motion and the other atoms' entropy are left out. None is given where a barrier is too low for the theory, or from a molecule that the method binds by under 3kT. They haven't been checked against measurements, and aren't rates of growth or etching.", "tables": [{"of": "From the path's start over the saddle. The molecule can desorb instead, so this doesn't rank gases by how readily they react.", "rates": [{"celsius": 400, "log10_per_second": {"r²SCAN+rVV10": 11.1, "HSE06-D3(BJ)": 10.3, "rev-vdW-DF2": 12.1, "RPBE": null}, "spread_in_decades": 1.8}, {"celsius": 600, "log10_per_second": {"r²SCAN+rVV10": 11.5, "HSE06-D3(BJ)": 10.9, "rev-vdW-DF2": 12.3, "RPBE": null}, "spread_in_decades": 1.4}, {"celsius": 800, "log10_per_second": {"r²SCAN+rVV10": 11.8, "HSE06-D3(BJ)": 11.2, "rev-vdW-DF2": 12.4, "RPBE": null}, "spread_in_decades": 1.2}, {"celsius": 1000, "log10_per_second": {"r²SCAN+rVV10": 12.0, "HSE06-D3(BJ)": 11.5, "rev-vdW-DF2": 12.5, "RPBE": null}, "spread_in_decades": 1.0}]}, {"of": "Backwards from the path's end over the saddle.", "rates": [{"celsius": 400, "log10_per_second": {"r²SCAN+rVV10": 4.5, "HSE06-D3(BJ)": 4.0, "rev-vdW-DF2": 5.2, "RPBE": 4.8}, "spread_in_decades": 1.2}, {"celsius": 600, "log10_per_second": {"r²SCAN+rVV10": 6.4, "HSE06-D3(BJ)": 6.1, "rev-vdW-DF2": 7.0, "RPBE": 6.7}, "spread_in_decades": 0.9}, {"celsius": 800, "log10_per_second": {"r²SCAN+rVV10": 7.7, "HSE06-D3(BJ)": 7.4, "rev-vdW-DF2": 8.1, "RPBE": 7.9}, "spread_in_decades": 0.7}, {"celsius": 1000, "log10_per_second": {"r²SCAN+rVV10": 8.5, "HSE06-D3(BJ)": 8.3, "rev-vdW-DF2": 8.9, "RPBE": 8.7}, "spread_in_decades": 0.6}]}]}, "notes": ["HSE06-D3(BJ)'s values are less sure, since the program warned of the path's start and the saddle (dispersion reference change)."], "states": {"about": "All of these are r²SCAN+rVV10's, unless a key names another method. An atom's number is its place in the cell, and a bonded neighbour is any atom within about 1.3 times the sum of the covalent radii, which at a saddle can be a mere contact. Energies count from the surface before the step, with any arriving gas far away. An imaginary wavenumber is from DFT's curvature along a direction that the optimiser's model gave, so its size is a lower limit. Stiff vibrations are the harmonic ones above 1300 cm⁻¹, of the atoms around the reacting bonds alone. Bader's charges are left out where their basins were doubtful, and on a slab with covalent bonds between like atoms, where their signs can mislead. Löwdin's are on another scale, and are too positive by the electrons that their orbitals miss, as their mean shows. Atoms' moments are Hirshfeld's. A slab's gap and edges are those of the whole thin slab at its k-points, surface states and underside included, so they aren't the material's own. Those points omit Γ, so they can overstate even the slab's gap, and serve only to compare states. Where a molecule has no bound empty level, its LUMO is a state of its box. The dipole is the whole cell's, and is positive where its positive end is on top.", "in_order": [{"state": "the surface before the step", "is": "a minimum", "lengths_Å": {"Si110–Si4": 2.47}, "bonded_neighbours_Å": {"Si3": "Si15 2.35, Si17 2.35, Si14 2.35", "Si4": "Si16 2.39, Si13 2.40, Si18 2.40, Si110 2.47", "Si110": "Si16 2.40, Si2 2.46, Si4 2.47, Si6 2.47"}, "loewdin_charges_e": {"Si3": -0.18, "Si4": 0.07, "Si110": 0.15, "mean of all atoms": 0.04}, "gap_eV": {"r²SCAN+rVV10": 0.8, "HSE06-D3(BJ)": 1.12}, "band_edges_from_the_vacuum_eV": {"r²SCAN+rVV10": {"highest_filled": -5.12, "lowest_empty": -4.32}, "HSE06-D3(BJ)": {"highest_filled": -5.25, "lowest_empty": -4.12}}, "dipole_e_Å": -0.23}, {"state": "the arriving gas", "is": "a molecule of PC₄H₁₁", "lengths_Å": {"P112–H126": 1.42}, "stiff_vibrations_per_cm": [2367, 2375], "bonded_neighbours_Å": {"P112": "H127 1.42, H126 1.42, C113 1.88", "H126": "P112 1.42"}, "loewdin_charges_e": {"P112": 0.2, "H126": 0.01, "mean of all atoms": 0.03}, "homo_lumo_gap_eV": {"r²SCAN+rVV10": 5.8, "HSE06-D3(BJ)": 6.06}}, {"state": "the path's start", "is": "a minimum", "energy_eV": -1.19, "lengths_Å": {"P112–Si3": 2.29, "H126–Si110": 3.0, "P112–H126": 1.41, "Si110–Si4": 2.51}, "stiff_vibrations_per_cm": [2383, 2402], "bonded_neighbours_Å": {"Si3": "P112 2.29, Si17 2.34, Si15 2.34, Si14 2.35", "Si4": "Si16 2.36, Si13 2.40, Si18 2.41, Si110 2.51", "Si110": "Si6 2.51, Si4 2.51, Si2 2.52, Si16 2.59", "P112": "H127 1.41, H126 1.41, C113 1.84, Si3 2.29", "H126": "P112 1.41"}, "loewdin_charges_e": {"Si3": 0.11, "Si4": 0.03, "Si110": -0.01, "P112": 0.61, "H126": 0.05, "mean of all atoms": 0.04}, "moments_muB": {"cell": 0.0, "Si109": -0.32, "Si110": 0.32}, "gap_eV": {"r²SCAN+rVV10": 0.29, "HSE06-D3(BJ)": 0.54}, "dipole_e_Å": 0.55}, {"state": "the saddle", "is": "a saddle", "energy_eV": -0.89, "lengths_Å": {"P112–Si3": 2.31, "H126–Si110": 1.91, "P112–H126": 1.62, "Si110–Si4": 2.6}, "angles_deg": {"H126–P112–Si3": 123, "P112–H126–Si110": 142, "Si4–Si110–H126": 174}, "imaginary_wavenumber_per_cm": 330, "stiff_vibrations_per_cm": [2408], "bonded_neighbours_Å": {"Si3": "P112 2.31, Si17 2.34, Si14 2.34, Si15 2.37", "Si4": "Si16 2.36, Si13 2.42, Si18 2.42, Si110 2.60", "Si110": "Si2 2.51, Si6 2.52, Si4 2.60, Si16 2.72", "P112": "H127 1.41, H126 1.62, C113 1.86, Si3 2.31", "H126": "P112 1.62"}, "loewdin_charges_e": {"Si3": 0.09, "Si4": 0.0, "Si110": 0.0, "P112": 0.47, "H126": -0.01, "mean of all atoms": 0.04}, "gap_eV": {"r²SCAN+rVV10": 0.39, "HSE06-D3(BJ)": 0.64}, "dipole_e_Å": 0.36}, {"state": "the path's end", "is": "a minimum", "energy_eV": -2.09, "lengths_Å": {"P112–Si3": 2.27, "H126–Si110": 1.5, "P112–H126": 3.86, "Si110–Si4": 2.46}, "stiff_vibrations_per_cm": [2123, 2346], "bonded_neighbours_Å": {"Si3": "P112 2.27, Si17 2.34, Si14 2.35, Si15 2.35", "Si4": "Si16 2.37, Si13 2.42, Si18 2.42, Si110 2.46", "Si110": "H126 1.50, Si2 2.44, Si6 2.45, Si4 2.46, Si16 2.68", "P112": "H127 1.42, C113 1.88, Si3 2.27", "H126": "Si110 1.50"}, "loewdin_charges_e": {"Si3": 0.11, "Si4": 0.01, "Si110": 0.25, "P112": 0.15, "H126": -0.05, "mean of all atoms": 0.04}, "gap_eV": {"r²SCAN+rVV10": 0.7, "HSE06-D3(BJ)": 1.01}, "dipole_e_Å": 0.12}]}, "structures": {"about": "Positions in Å of the reacting groups and the atoms that hold them, with the vacuum along +z. The slab is periodic in its plane, so two bonded atoms may be printed a cell apart. The minima and saddles are r²SCAN+rVV10's.", "the path's start": "Si2 8.99 0.13 17.62; Si3 5.56 1.91 17.59; Si4 12.06 1.92 17.64; Si6 9.01 3.73 17.65; Si13 13.23 -0.10 17.08; Si14 6.69 -0.05 16.96; Si15 3.29 1.90 17.02; Si16 10.00 1.93 16.48; Si17 6.70 3.87 17.02; Si18 13.21 3.95 17.07; Si110 10.00 1.91 19.07; P112 5.83 1.44 19.81; C113 5.23 2.40 21.26; C114 3.70 2.48 21.17; H115 3.33 3.03 22.04; H116 3.38 3.02 20.28; H117 3.24 1.49 21.17; C118 5.66 1.63 22.52; H119 5.31 2.18 23.40; H120 5.22 0.63 22.55; H121 6.74 1.54 22.59; C122 5.88 3.78 21.22; H123 5.54 4.36 22.09; H124 6.97 3.71 21.27; H125 5.60 4.33 20.32; H126 7.22 1.28 20.03; H127 5.34 0.13 20.01", "the saddle": "Si2 8.97 0.14 17.62; Si3 5.63 1.91 17.73; Si4 11.98 1.92 17.73; Si6 8.97 3.70 17.65; Si13 13.19 -0.08 17.10; Si14 6.70 -0.01 16.93; Si15 3.35 1.92 17.08; Si16 9.99 1.93 16.47; Si17 6.69 3.85 16.98; Si18 13.19 3.92 17.10; Si110 9.83 1.90 19.19; P112 6.57 1.67 19.83; C113 5.85 2.62 21.25; C114 4.32 2.56 21.21; H115 3.92 3.11 22.08; H116 3.93 3.03 20.31; H117 3.95 1.54 21.26; C118 6.38 1.98 22.54; H119 6.03 2.55 23.39; H120 6.02 0.95 22.65; H121 7.47 1.97 22.56; C122 6.35 4.06 21.13; H123 5.97 4.65 21.97; H124 7.44 4.10 21.16; H125 6.01 4.53 20.21; H126 8.15 1.80 20.10; H127 6.29 0.32 20.18", "the path's end": "Si2 9.01 0.18 17.64; Si3 5.56 1.90 17.84; Si4 11.99 1.92 17.66; Si6 9.01 3.66 17.66; Si13 13.19 -0.09 17.09; Si14 6.69 0.02 16.99; Si15 3.35 1.92 17.05; Si16 9.99 1.93 16.39; Si17 6.68 3.81 17.06; Si18 13.19 3.94 17.08; Si110 9.97 1.91 19.07; P112 6.15 1.45 19.99; C113 5.13 2.38 21.26; C114 3.63 2.33 20.99; H115 3.08 2.86 21.78; H116 3.38 2.82 20.04; H117 3.26 1.30 20.95; C118 5.43 1.69 22.60; H119 4.91 2.23 23.40; H120 5.08 0.66 22.60; H121 6.49 1.70 22.82; C122 5.63 3.82 21.30; H123 5.10 4.39 22.07; H124 6.70 3.86 21.53; H125 5.47 4.33 20.34; H126 9.94 1.90 20.57; H127 5.44 0.22 20.02"}, "notes_on_the_results": {"doubts": ["In the path's start the surface's own atoms have moments of 1.5 μB in all, which the surface before the step lacks. The values include that change.", "A lower electronic state turned up at the path's start, and was relaxed there. The path itself was followed in a higher one."]}, "run_times": ["relaxations with the learned potential PET-MAD and D3(BJ) (111 atoms): 31 s on 8 vCPUs (AMD EPYC).", "search for the step's paths with the learned potential PET-MAD and D3(BJ) (127 atoms): 2,942 s on 16 vCPUs (AMD EPYC).", "r²SCAN+rVV10 relaxation in our DFT code, with the learned potential PET-MAD choosing the steps, 9 runs (111 to 127 atoms): 46 to 940 s each on 16 vCPUs (AMD EPYC, Intel Xeon).", "r²SCAN+rVV10 single point in our DFT code, with a search for lower electronic states, 12 runs (111 to 127 atoms): 126 to 2,630 s each on 16 vCPUs (AMD EPYC, AMD EPYC 9755, Intel Xeon).", "r²SCAN+rVV10 relaxation of a molecule in our DFT code, with the learned potential PET-MAD choosing the steps (16 atoms): 19 s on 8 vCPUs (AMD EPYC).", "r²SCAN+rVV10 single point of a molecule in our DFT code, with a search for lower electronic states (16 atoms): 26 s on 8 vCPUs (AMD EPYC).", "r²SCAN+rVV10 search for saddles and their ends in our DFT code, with the learned potential PET-MAD choosing the steps (127 atoms): 769 s on 16 vCPUs (AMD EPYC).", "search for the lowest product with the learned potential PET-MAD and D3(BJ) (127 atoms): 302 s on 16 vCPUs (Intel Xeon).", "rev-vdW-DF2 single point in our DFT code, with a search for lower electronic states, 2 runs (111 to 127 atoms): 88 to 193 s each on 16 vCPUs (AMD EPYC, Intel Xeon 6975P-C).", "RPBE single point in our DFT code, with a search for lower electronic states, 2 runs (111 to 127 atoms): 73 to 223 s each on 16 vCPUs (AMD EPYC, Intel Xeon Platinum 8488C).", "HSE06-D3(BJ) single point in our DFT code, with a search for lower electronic states (127 atoms): 28 s on one H100.", "rev-vdW-DF2 single point of a molecule in our DFT code, with a search for lower electronic states (16 atoms): 16 s on 8 vCPUs (AMD EPYC).", "RPBE single point of a molecule in our DFT code, with a search for lower electronic states (16 atoms): 11 s on 8 vCPUs (AMD EPYC).", "HSE06-D3(BJ) single point of a molecule in our DFT code, with a search for lower electronic states (16 atoms): 23 s on 8 vCPUs (AMD EPYC).", "HSE06-D3(BJ) single point in our DFT code, with a search for lower electronic states (111 atoms): 20 s on one H200.", "rev-vdW-DF2 single points on 3 structures in our DFT code, with a search for lower electronic states (127 atoms): 775 s on 16 vCPUs (AMD EPYC).", "RPBE single points on 3 structures in our DFT code, with a search for lower electronic states (127 atoms): 348 s on 16 vCPUs (AMD EPYC).", "HSE06-D3(BJ) single points on 3 structures in our DFT code, with a search for lower electronic states (127 atoms): 1,833 s on 16 vCPUs (AMD EPYC).", "r²SCAN+rVV10 force constants by finite differences in our DFT code, 4 runs (111 to 127 atoms): 560 to 8,105 s each on 16 vCPUs (AMD EPYC, Intel Xeon).", "r²SCAN+rVV10 force constants by finite differences in our DFT code (16 atoms): 73 s on 8 vCPUs (AMD EPYC)."]}